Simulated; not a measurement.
{"formula": "RhSeF", "space_group": "C2/m", "property": "lattice thermal conductivity", "of": {"temperature_K": 600}, "method": {"name": "the phonons' Boltzmann equation with three-phonon, four-phonon and isotope scattering, and wave-like tunnelling between branches, on forces from r²SCAN+rVV10", "program": "The DFT code, phono3py 4.13 and FourPhonon 1.3, with our own scripts for the force constants", "known_error": "In our test of r²SCAN+rVV10 near 300 K on 14 crystals of layers or chains, and none of molecules, it was typically a factor of 1.4 from the measured value, and mostly too high."}, "notes": ["The crystal is taken as perfectly ordered, and any mixing of its elements on one kind of site, as in a solid solution, would usually lower the conductivity, and greatly if their masses differ widely.", "The conductivity is a mean over directions, for the perfect lattice as it is at 0 K, whether or not that survives to this temperature.", "The force constants were fitted to the forces in 244 randomly displaced supercells, with Born charges found by perturbation theory with r²SCAN.", "Across weak bonds the value is the least sure: in three layered crystals, other random supercells moved it by 11 to 24%, and the ratio of the best direction to the worst by up to 37%.", "The strongest bonds set the cubic forces' share, which says little of a loosely held atom.", "The carriers' medians are weighted by the heat that each mode carries, and that of the free path needn't be the product of the other two. These medians follow whichever modes still carry the heat, so more scattering can raise them.", "The carriers' speed along a direction is only its part that way, and the figures that name no direction are of the mean.", "Branches are counted from the lowest at each wavevector.", "The phonons' mesh has 2,090 wavevectors, and a listed mode's share of the heat is that of all its equivalent wavevectors together. The modes nearest Γ also stand for the longer waves that the mesh misses, so their shares, and those of the lowest frequencies, depend on the mesh.", "Tunnelling between branches is in the conductivity, and is left out of the shares of the heat and of the medians.", "The grains' walls are taken to scatter every phonon. The values by axis within one grain include tunnelling.", "Wavevectors q are in the reciprocal axes of the conventional cell."], "caution": "The crystal's structure or ground state is in some doubt; see the notes after the results.", "structure": {"cell": {"a": 11.767, "b": 3.403, "c": 6.071, "beta": 124.5}, "sites": [["Rh", "4i", 0.2513, 0, 0.2438], ["Se", "4i", 0.1229, 0, 0.4379], ["F", "4i", 0.3564, 0, 0.0433]], "relaxed_in": "r²SCAN+rVV10", "starting_structure": "a calculated one, made by putting other elements into a structure from the Materials Project or the Crystallography Open Database and relaxing it with the learned potential PET-OMat"}, "values": {"conductivity_W_per_m_K": 7.4, "conductivity_by_axis_W_per_m_K": {"a": 3.1, "b": 14, "c": 7.9}, "principal_conductivities_W_per_m_K": [0.95, 7.9, 14], "isotopically_pure_conductivity_W_per_m_K": 7.5, "conductivity_in_100_nm_grains_W_per_m_K": 5.8, "conductivity_by_axis_within_one_100_nm_grain_W_per_m_K": {"a": 2.3, "b": 11, "c": 5.9}, "frequency_below_which_heat_is_carried_in_100_nm_grains_cm-1": {"50%": 81, "90%": 159}, "percent_of_heat_by_the_lowest_three_branches_in_100_nm_grains": 68, "lattice_thermal_diffusivity_mm2_per_s": 3.1, "isochoric_heat_capacity_MJ_per_m3_K": 2.41, "heat_carriers": {"median_free_path_nm": 17, "median_speed_km_per_s": 2.4, "median_lifetime_ps": 6.7, "percent_of_heat_capacity_that_carries_half_the_heat": 4.7}, "heat_carriers_along_the_best_direction": {"median_speed_km_per_s": 2.1, "median_lifetime_ps": 6.1, "percent_of_heat_capacity_that_carries_half_the_heat": 3.9}, "heat_carriers_along_the_worst_direction": {"median_speed_km_per_s": 0.93, "median_lifetime_ps": 15, "percent_of_heat_capacity_that_carries_half_the_heat": 0.48}, "frequency_below_which_heat_is_carried_cm-1": {"50%": 72, "90%": 145}, "percent_of_heat_by_frequency_cm-1": {"0 to 20": 6, "20 to 40": 17, "40 to 60": 17, "60 to 80": 17, "80 to 100": 16, "100 to 120": 10, "120 to 140": 7, "140 to 160": 3, "160 to 180": 3, "over 180": 5}, "percent_of_heat_by_branch": {"1": 21, "2": 22, "3": 29, "4": 13, "5": 7, "6": 4, "7 to 18": 3}, "modes_that_carry_the_most_heat": [{"branch": 3, "at": "q = (0, 1/19, 0)", "equivalent_wavevectors": 2, "frequency_cm-1": 25, "speed_km_per_s": 4.9, "lifetime_ps": 72, "percent_of_heat": 1.6}, {"branch": 2, "at": "q = (1/55, 1/19, 1/11)", "equivalent_wavevectors": 4, "frequency_cm-1": 19, "speed_km_per_s": 2.7, "lifetime_ps": 82, "percent_of_heat": 1.2}, {"branch": 3, "at": "q = (1/55, 0, 1/11)", "equivalent_wavevectors": 2, "frequency_cm-1": 23, "speed_km_per_s": 4.3, "lifetime_ps": 49, "percent_of_heat": 1.1}, {"branch": 3, "at": "q = (2/11, 1/19, −1/11)", "equivalent_wavevectors": 4, "frequency_cm-1": 33, "speed_km_per_s": 4.5, "lifetime_ps": 28, "percent_of_heat": 1.1}, {"branch": 3, "at": "q = (2/11, 0, −1/11)", "equivalent_wavevectors": 2, "frequency_cm-1": 24, "speed_km_per_s": 4.5, "lifetime_ps": 42, "percent_of_heat": 0.9}, {"branch": 2, "at": "q = (2/11, 0, −1/11)", "equivalent_wavevectors": 2, "frequency_cm-1": 12, "speed_km_per_s": 2.3, "lifetime_ps": 170, "percent_of_heat": 0.9}, {"branch": 3, "at": "q = (1/5, 1/19, 0)", "equivalent_wavevectors": 4, "frequency_cm-1": 30, "speed_km_per_s": 4.2, "lifetime_ps": 25, "percent_of_heat": 0.8}, {"branch": 2, "at": "q = (2/11, 1/19, −1/11)", "equivalent_wavevectors": 4, "frequency_cm-1": 20, "speed_km_per_s": 2.7, "lifetime_ps": 60, "percent_of_heat": 0.8}], "heat_capacity_weighted_anharmonic_linewidth_percent_of_frequency": 2.6, "that_linewidth_without_four_phonon_scattering_percent": 1.4, "cubic_forces_at_classical_thermal_displacements_percent_of_harmonic": 22, "four_phonon_percent_of_heat_carrying_phonons_scattering": 10, "tunnelling_percent_of_conductivity": 2}, "ground_state": {"method": "r²SCAN+rVV10", "program": "dft", "energy_above_hull_meV_per_atom": 27, "magnetic_order": "none"}, "notes_on_the_results": {"notes": ["The direction of the lowest principal value lies 1° from the normal to b and c.", "The conductivity would be 14% higher without four-phonon scattering, and 9% lower in the relaxation-time approximation.", "Our own correction for the longest sound waves, which phono3py's mesh samples poorly, gives 5% of the conductivity.", "By the fitted force constants, the lowest optical mode at Γ is 102 cm⁻¹, with 56% of its kinetic energy on Rh and 38% on Se; and the lowest mode of the waves that double the cell, at the zone-boundary point q = (1, 0, 0), is 28 cm⁻¹, moving the atoms mostly along c, with 53% of its kinetic energy on Rh and 38% on Se. Under 40 cm⁻¹ the fit can be off by tens of cm⁻¹, and can hide a weak instability. A mode can be low because its atoms are heavy, so these shares needn't show which atom is held most loosely.", "A separate calculation of its harmonic spectrum, by frozen waves, found no imaginary mode at its own wavevectors.", "The remaining notes are on the crystal's structure and ground state.", "The crystal lies 27 meV per atom above another structure of this formula, one from OQMD in space group P3m1.", "In our tests on compounds of Rh, Ir, Pd, Pt or Au with oxygen or a halogen, so narrow a gap in r²SCAN+rVV10 was typically 45 to 65% narrower than HSE06's, which may itself be too wide."]}, "run_times": {"this_property": ["Drawing of randomly displaced supercells: 1 s on 4 vCPUs (AMD EPYC).", "r²SCAN+rVV10 single point, 74 runs (30 atoms): from 6 s (18 k-points) to 30 s (15 k-points) on 16 vCPUs, summing to 20 min.", "r²SCAN+rVV10 single point, 174 runs: from 7 s (18 atoms, 18 k-points) to 46 s (30 atoms, 12 k-points) on 4 vCPUs, summing to 73 min.", "r²SCAN DFPT permittivity and Born charges with their ground state (6 atoms, 225 k-points, further k-points of its own for the field's response): 17 s on 16 vCPUs (AMD EPYC).", "phono3py and FourPhonon, phonon Boltzmann transport with three-phonon scattering and randomly sampled four-phonon processes, after a fit of force constants to given forces (6 atoms, 2,090 three-phonon q-points): 4.9 min on 16 vCPUs (AMD EPYC).", "Together these used 12 vCPU-hours."]}}